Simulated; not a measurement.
{"formula": "KNiPuS3", "space_group": "Cmcm", "property": "relaxed structure and formation energy", "method": {"name": "r²SCAN", "program": "dft", "known_error": "On compounds of Pa to Cm in our tests, with or without rVV10, it missed over 50 measured formation enthalpies by 0.07 to 0.08 eV per atom and 147 volumes by 2.2% on average."}, "notes": ["A learned potential took the relaxation's first steps, and DFT finished it. No distortion of lower symmetry was looked for, except any that an order of spins or orbitals brings, so the crystal may be unstable against one.", "The values with spin–orbit coupling rest on a further run, with no atom moved and the spins started along c. All the others leave it out. With Pa to Cm we haven't tested the coupling's effect on the formation energy against measurement, and it can differ much between functionals and between programs.", "The hull is built from a list of measured and predicted phases of these elements, in the same method. Most of those were relaxed by a learned potential and then loosely by DFT, which in a few left the potential's cell as it was.", "In our tests the cohesive energies of 22 transition metals missed by 0.4 eV per atom on average, and a compound carries its elements' errors in proportion.", "In our tests the cohesive energies of Th to Cm missed by up to 1 eV per atom.", "The density takes Pu's mass number as 244.", "A label such as S1 counts that element's sites, in the structure's order.", "Our list of phases has no other structure of this formula, so none was compared.", "A partly filled 5f shell has several states in r²SCAN, and a calculation can end in one that is up to 0.1 eV per atom above the lowest, with another gap and another ranking of the magnetic orders.", "The moments on plutonium are the spins alone, without the orbital moment, which opposes the spin and is usually as large or larger. The real moments on plutonium, and their order, may be quite different, or they may vanish. With five 5f electrons plutonium's real moment is about 1 μB at most, and with six it is zero, so a larger spin here doesn't mean a larger real moment.", "Plutonium has no stable isotope, so this crystal is radioactive.", "r²SCAN can choose the wrong magnetic order, or give one to a crystal that really has none."], "caution": "Some of these results are doubtful; see the notes after them.", "structure": {"cell": {"a": 3.969, "b": 13.761, "c": 10.358}, "sites": [["K", "4c", 0, 0.2591, 0.25], ["Ni", "4c", 0, 0.5339, 0.25], ["Pu", "4a", 0, 0, 0], ["S", "4c", 0, 0.9459, 0.25], ["S", "8f", 0, 0.376, 0.568]], "relaxed_in": "r²SCAN", "before_relaxation": {"source": "a calculated one from the Open Quantum Materials Database", "space_group": "Cmcm", "cell": {"a": 3.918, "b": 13.983, "c": 10.227}, "sites": [["K", "4c", 0, 0.2576, 0.25], ["Ni", "4c", 0, 0.5307, 0.25], ["Pu", "4a", 0, 0, 0], ["S", "4c", 0, 0.9439, 0.25], ["S", "8f", 0, 0.3792, 0.5669]]}}, "values": {"formation_energy_eV_per_atom": -1.486, "energy_above_hull_meV_per_atom": 4, "cohesive_energy_eV_per_atom": 4.42, "band_gap_eV": 0.09, "gap_is_direct": false, "least_direct_gap_eV": 0.19, "density_g_per_cm3": 5.14, "volume_Å3_per_atom": 23.57, "magnetic_order": "antiferromagnetic", "kind_of_order_is_decided_in_this_method": false, "net_moment_μB_per_formula_unit": 0.0, "formation_energy_with_spin_orbit_eV_per_atom": -1.488, "band_gap_with_spin_orbit_eV": 0.0, "dimensions_of_bonding": 3, "is_polar": false, "nearest_neighbours_Å": {"Ni–S": 2.26, "Pu–S": 2.69, "K–S": 3.25}, "neighbours": {"K": "8 S (2 at 3.25, 4 at 3.31 and 2 at 3.67 Å) and 3 Ni (2 at 3.68 and 1 at 3.78 Å) [1 more S at 4.31 Å]", "Ni": "4 S (2 at 2.26 and 2 at 2.32 Å) [NiS₄ tetrahedron, angles 107 to 117°]", "Pu": "6 S (2 at 2.69 and 4 at 2.71 Å) [PuS₆ octahedron, angles 86 to 94°]", "S1": "2 Ni at 2.32 Å (117° apart), 2 Pu at 2.69 Å and 2 K at 3.25 Å", "S2": "1 Ni at 2.26 Å, 2 Pu at 2.71 Å and 3 K (2 at 3.31 and 1 at 3.67 Å)"}, "shortest_distances_of_other_pairs_Å": {"Ni–Pu": 3.3, "K–K": 3.97, "Ni–Ni": 3.97, "Pu–Pu": 3.97}, "lowest_mixture_of_other_formulas": [{"formula": "KPuS2", "space_group": "R-3m", "share_of_atoms": 0.667, "formation_energy_eV_per_atom": -1.993, "structure_is_by_analogy": true}, {"formula": "NiS", "space_group": "P6_3/mmc", "share_of_atoms": 0.333, "formation_energy_eV_per_atom": -0.486}], "energy_above_that_mixture_meV_per_atom": 4}, "notes_on_the_results": {"notes": ["Through its 4 S, Ni shares edges with 4 Pu, and corners with 2 Ni (Ni–S–Ni 117°). Through its 6 S, Pu shares edges with 4 Ni and 2 Pu, and corners with 2 Pu (Pu–S–Pu 148°). That count leaves out K.", "The formation energy is relative to bcc K, ferromagnetic fcc Ni, distorted δ-Pu (not its usual form, antiferromagnetic in r²SCAN, unlike the real metal) and orthorhombic S₈.", "The magnetic order is undecided, since the lowest states are too close to rank with confidence.", "Its gap is called direct or indirect in the zone of the magnetic cell, which is twice as large as the crystal's primitive cell and folds its bands. r²SCAN puts the filled 5f levels of plutonium too high and the empty ones too low, so the real gap may be much wider than r²SCAN's.", "With spin–orbit coupling it has no gap, as the valence and conduction bands overlap by at least 0.43 eV."]}, "run_times": {"relaxation_and_ground_state": ["The learned potential PET-OMat, first guess at the structure, which DFT may not use (12 atoms): 10 s on 4 vCPUs (AMD EPYC).", "r²SCAN single point, 4 runs (12 atoms, spin-polarised): from 77 s (48 k-points) to 3.8 min (108 k-points, light settings) on 4 vCPUs (AMD EPYC), summing to 11 min.", "r²SCAN single point, 13 runs (spin-polarised): from 25 s (12 atoms, 108 k-points, light settings) to 2.1 min (24 atoms, 72 k-points, light settings) on 16 vCPUs (AMD EPYC), summing to 14 min.", "r²SCAN relaxation (12 atoms, 144 k-points, spin-polarised, 6 steps): 1.7 min on 16 vCPUs (AMD EPYC).", "r²SCAN single point with band energies, 3 runs (24 atoms, spin-polarised): from 73 s (60 k-points, bands at 12 k-points) to 2.5 min (160 k-points, bands at 114 k-points) on 16 vCPUs, summing to 5.5 min.", "r²SCAN+SOC single point with band energies (24 atoms, 60 k-points, bands at 12 k-points): 18 min on 16 vCPUs (AMD EPYC).", "Together these used 11 vCPU-hours."]}}